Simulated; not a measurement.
{"formula": "BaZnTeO5", "space_group": "C2/c", "property": "large polarons", "method": {"name": "r²SCAN, by Fröhlich's model and Feynman's solution of it, from the band masses, the Born charges and the vibrations at Γ", "program": "dft", "known_error": "In our tests on six simple semiconductors and halides, the electrons' coupling lay within 20% of the value that follows from measurements in five (listed by Devreese, arXiv:cond-mat/0004497) and was half of it in CuCl (whose measured phonon we took from memory), and holes, edges of d or f bands and compounds of Pb, Bi or Po weren't tested."}, "notes": ["Spin–orbit coupling is left out. Where an edge is made of the levels of Te, other than s levels, it can change that carrier's mass severalfold, and the other values change with the mass.", "Masses are in electron masses, at the polar phonons' energy from each band edge, and α is the Fröhlich coupling. The model leaves out short-range forces, which can trap a carrier whatever its α.", "Here k is in the reciprocal vectors of the cell that is given.", "The remaining notes are on the crystal's structure and ground state.", "The gap of an oxide of Zn, Cd, In or tetravalent Sn in r²SCAN is often half the real one."], "caution": "Some of these results are doubtful; see the notes after them.", "structure": {"cell": {"a": 6.968, "b": 9.608, "c": 7.46, "beta": 112.56}, "sites": [["Ba", "4e", 0, 0.337, 0.25], ["Zn", "4e", 0, 0.6939, 0.25], ["Te", "4a", 0, 0, 0], ["O", "4e", 0, 0.0599, 0.25], ["O", "8f", 0.0904, 0.1853, 0.587], ["O", "8f", 0.2153, 0.4384, 0.9203]], "relaxed_in": "r²SCAN", "starting_structure": "a calculated one from the Alexandria database"}, "values": {"electron_frohlich_coupling": null, "electron_polaron_binding_meV": null, "electron_polaron_mass_m_e": null, "hole_frohlich_coupling": null, "hole_polaron_binding_meV": null, "hole_polaron_mass_m_e": null, "mean_longitudinal_polar_phonon_meV": null}, "ground_state": {"method": "r²SCAN", "program": "dft", "energy_above_hull_meV_per_atom": 26, "magnetic_order": "none"}, "notes_on_the_results": {"notes": ["A vibration at Γ is imaginary, at 33i cm⁻¹, so the crystal would distort. That vibration's kinetic energy is 51% O, 27% Ba and 22% Zn.", "ε∞ is 3.77. What follows is for the undistorted crystal, and leaves out any vibration that stays imaginary with the long wave's own field. By the others, 1/ε∞ − 1/ε₀, as a mean over directions, is 0.183. The longitudinal polar modes that screen most lie between 14 and 93 meV. One mean stands for them only roughly. Of all this, only ε∞ counts as a value.", "Electrons, at Γ: the conductivity mass is 0.35, and α uses ⟨√m⟩² = 0.36. Summed over the polar modes, α is 1.95, and with a mean phonon of 50 meV the length √(ħ/2mω) is 14.7 Å. The polaron is bound by 99.0 meV, and its mass is 0.51. None of these numbers for the electrons counts as a value, since the crystal would distort.", "Holes, at Γ: the conductivity mass is 2.0, and α uses ⟨√m⟩² = 2.4. Summed over the polar modes, α is 5.01, and with a mean phonon of 49 meV the length √(ħ/2mω) is 5.7 Å. The polaron is bound by 266 meV, and its mass is 14. With the band's anisotropy, the coupling is taken to add to the polaron's mass as α = 6.00 would in a round band. By direction and band, the masses run from about 0.99 to 4.4 or more, so one mass stands for them only roughly. The polaron's mass is unsure, since at so strong a coupling it rises steeply with any error in α, and the carrier may trap itself. None of these numbers for the holes counts as a value, since the crystal would distort, and since in r²SCAN another valley at the zone-boundary point k = (0.5, 0.5, 0), or a flat stretch of the band, lies within 0.05 eV of their edge, and the model leaves that out."]}, "run_times": {"this_property": ["r²SCAN DFPT Γ-point phonons, permittivity and Born charges with their ground state (16 atoms, 84 k-points, further k-points of its own for the field's response): 45 s on 16 vCPUs (AMD EPYC).", "r²SCAN single point with band energies (16 atoms, 45 k-points, bands at 105 k-points): 9 s on 16 vCPUs (AMD EPYC).", "r²SCAN single point with band energies, 3 runs (16 atoms, 45 k-points, bands at 22 k-points): 15 to 18 s each on 4 vCPUs (Intel Xeon), summing to 49 s.", "Together these used 18 vCPU-minutes."]}}